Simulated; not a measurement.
{"formula": "Al4B6O15", "space_group": "R3", "property": "Seebeck coefficient against doping and temperature", "of": {"carriers": "holes"}, "method": {"name": "Boltzmann equation at a constant relaxation time, on r²SCAN's bands with spin–orbit coupling", "program": "The DFT code and BoltzTraP2 26.3.1"}, "notes": ["BoltzTraP2 interpolated the bands from 62 k-points that symmetry leaves distinct, and misses further points near the edges by about 1 meV.", "Each mass is that of one parabolic band with as many holes and the same conductivity or Seebeck coefficient.", "The values without an axis are for grains of all orientations side by side.", "While one sign of carrier conducts, the coefficient depends on how the relaxation time changes with energy, and not on its length. The second set of values has scattering in proportion to the density of states, which in doped crystals missed measurements by more, nearly always falling short, and sometimes had the wrong sign.", "The highest power factor is sought among the dopings of 10¹⁷ to 10²¹ per cm³ that give the coefficient the carriers' own sign, and leave the Fermi level within 0.5 eV of the gap.", "Doping only moves the Fermi level in the static crystal's bands, which is crude at 10²¹ per cm³. Phonon drag and polarons are left out, and whether the crystal can be so doped or so heated isn't calculated.", "The remaining notes are on the crystal's structure and ground state.", "The gap in r²SCAN is typically 20 to 30% too narrow, by our tests."], "caution": "Some of these results are doubtful; see the notes after them.", "structure": {"cell": {"a": 11.44, "c": 6.48}, "sites": [["Al", "3a", 0, 0, 0], ["Al", "9b", 0.0243, 0.7675, 0.0578], ["B", "9b", 0.185, 0.0422, 0.3136], ["B", "9b", 0.1968, 0.1356, 0.6579], ["O", "9b", 0.0578, 0.155, 0.1805], ["O", "9b", 0.0702, 0.6844, 0.2594], ["O", "9b", 0.1549, 0.1176, 0.8594], ["O", "9b", 0.1622, 0.0274, 0.5254], ["O", "9b", 0.1748, 0.7979, 0.8999]], "relaxed_in": "r²SCAN", "starting_structure": "a calculated one from the Materials Project"}, "values": {"net_doping_per_cm3": [1e+18, 1e+19, 1e+20, 1e+21], "seebeck_coefficient_microvolt_per_K": {"300 K": [732, 534, 335, 138], "600 K": [775, 577, 378, 176], "900 K": [792, 593, 394, 191]}, "seebeck_coefficient_with_scattering_by_density_of_states_microvolt_per_K": {"300 K": [722, 524, 328, 144], "600 K": [782, 584, 386, 186], "900 K": [798, 600, 401, 198]}, "seebeck_coefficient_by_axis_microvolt_per_K": {"a": {"300 K": [708, 510, 311, 110], "600 K": [741, 543, 344, 137], "900 K": [762, 564, 365, 161]}, "c": {"300 K": [744, 545, 347, 150], "600 K": [788, 589, 390, 187], "900 K": [800, 602, 403, 199]}}, "conductivity_over_relaxation_time_1e18_per_ohm_m_s": {"300 K": [0.0057, 0.057, 0.57, 5.5], "600 K": [0.0051, 0.051, 0.51, 4.9], "900 K": [0.0044, 0.044, 0.44, 4.2]}, "conductivity_over_relaxation_time_by_axis_1e18_per_ohm_m_s": {"a": {"300 K": [0.0029, 0.029, 0.28, 2.4], "600 K": [0.002, 0.02, 0.2, 1.7], "900 K": [0.0015, 0.015, 0.15, 1.3]}, "c": {"300 K": [0.011, 0.11, 1.1, 12], "600 K": [0.011, 0.11, 1.1, 11], "900 K": [0.01, 0.1, 1.0, 9.9]}}, "fermi_level_below_the_valence_band_top_eV": {"300 K": [-0.16, -0.1, -0.04, 0.04], "600 K": [-0.37, -0.25, -0.13, 0.01], "900 K": [-0.59, -0.41, -0.23, -0.03]}, "conductivity_mass_in_electron_masses": {"300 K": [4.9, 4.9, 5.0, 5.1], "600 K": [5.5, 5.5, 5.5, 5.7], "900 K": [6.4, 6.4, 6.4, 6.8]}, "seebeck_mass_in_electron_masses": {"300 K": [6.3, 6.3, 6.3, 5.4], "600 K": [4.4, 4.4, 4.4, 3.9], "900 K": [3.4, 3.4, 3.3, 3.0]}, "highest_power_factor_over_relaxation_time_1e10_W_per_m_K2_s": {"300 K": 11, "600 K": 15, "900 K": 15}, "doping_at_that_power_factor_per_cm3": {"300 K": 7e+20, "600 K": 9e+20, "900 K": 1e+21}, "seebeck_coefficient_at_that_power_factor_microvolt_per_K": {"300 K": 174, "600 K": 186, "900 K": 195}, "gap_of_these_bands_eV": 6.59}, "ground_state": {"method": "r²SCAN", "program": "dft", "energy_above_hull_meV_per_atom": 0, "magnetic_order": "none"}, "notes_on_the_results": {"notes": ["The bands have a gap of 6.59 eV, against a gap of 6.59 eV without spin–orbit coupling.", "Within 0.3 eV of their top, the valence bands have maxima at a point near the zone-boundary point k = (1, 0, 0) (2 valleys). Here k is in the reciprocal axes of the conventional cell. Valleys with a barrier of under 15 meV between them count as one."], "on_the_method": {"known_error": "In our only tests with gaps over 1 eV in r²SCAN, on three oxides and TiCoSb, whose gaps reach 2.2 eV, it fell short of all 14 measured coefficients, typically by a third."}}, "run_times": {"this_property": ["r²SCAN+SOC single point with band energies, 3 runs (25 atoms, 54 k-points): from 13 s (bands at 3 k-points) to 50 s (bands at 32 k-points) on 16 vCPUs, summing to 1.8 min.", "BoltzTraP2, band interpolation and Boltzmann transport (25 atoms, 26 bands, 62 irreducible k-points): 9 s on 4 vCPUs (AMD EPYC).", "BoltzTraP2, band interpolation and search for valleys (25 atoms, 26 bands, 62 irreducible k-points): 3 s on 4 vCPUs (AMD EPYC).", "Together these used 29 vCPU-minutes."]}}